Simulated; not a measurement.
{"property": "binding energies and charge levels of a defect pair", "host": "diamond", "formula": "C", "space_group": "Fd-3m", "defect": "Ge on a site of C next to an interstitial H", "symbol": "Ge_C–H_i", "method": "The defects' values and the gaps are calculated by DFT, and not measured. The main ones are the hybrid HSE06's, with r²SCAN's beside them where those were obtained. The program is the DFT code, a plane-wave PAW code, at 420 eV, with one mean-value k-point in each supercell. In every functional the cell is held at r²SCAN's lattice, and the host's sites and the distances between them are r²SCAN's. At each charge r²SCAN relaxed many starts in the small cell (sites, bonds made or broken, spins and random moves), and the best of those in the main cell. HSE06 then relaxed the best few at the charges that might be stable, with further starts where a carrier might settle on one atom. In the main cell the lowest states' energies add r²SCAN's change from that k-point to a 2×2×2 mesh. Charged cells have Kumagai and Oba's correction (Phys. Rev. B 89, 195205), by our own code, with the static permittivity. Band edges are the perfect crystal's in the same functional, a hybrid's from a coarse mesh plus r²SCAN's change to a fine one, and they aren't shifted to the measured gap. As a check of the size, r²SCAN's lowest structures were relaxed again in the large cell. There is no spin–orbit coupling, dispersion term or vibrational energy. Each run's spin is collinear and fixed. Open shells with no net spin were tried only on dangling bonds in a covalent crystal, or where some moments had turned over by themselves. Holes on separate anions were mostly tried only with parallel spins, so their net spin is undecided.", "known_error": "Against 60 measured levels of pairs, most of them in Si and none a deep one in an oxide, this method's HSE06 missed by 0.09 eV on average and by at most 0.42, so close levels or spins may be in the wrong order, and 14 of the 60 came out metastable or at or beyond a band's edge. Against 18 measured binding energies HSE06 missed by 0.21 eV on average and by at most 0.74, nearly always binding too strongly. Other functionals' values weren't checked against measurements. Levels in wide-gap oxides and nitrides are probably less sure, since they move with the share of exact exchange. The large cell moved about 95% of r²SCAN's levels and bindings by 0.09 eV or less, though it tends to move a layered host's further. Searching 61 defects again, with three times the random moves, found a lower state in HSE06 for 5 of them, by 0.2 to 0.5 eV, and at 7 of 183 stable charges.", "definitions": "The two parts are nearest neighbours of their kinds of site, and an interstitial lies beside its partner or on an atom beside it. A binding energy is the separate parts' energy less the pair's, so it's positive where they attract. At a fixed charge the parts share it in the cheapest way that their counted states allow, which may leave a hole (h⁺) or an electron (e⁻) to the crystal. At a given Fermi level each has its own stable charge, and electrons come and go at that level. A neutral defect is the lowest of its neutral state and its charged ones with their carriers given to the crystal, at the band's edge or self-trapped. Each charge has the lowest sites, shape and spin that were found for it, so a level may join states on unlike sites. Levels are thermodynamic. Stable charges, structures and unlabelled values are HSE06's. A level at or just beyond an edge is of a localised state, and may lie inside the real gap, above all where HSE06's is too narrow. Another functional's values are for the same charges, from its own valence band, and may lie outside its own gap. They're left out where no such state was obtained in it, or its lowest isn't counted. A state isn't counted if a carrier has over 30% of its weight spread on the far half of the atoms, so shallow, hydrogen-like levels are missing, and such a donor or acceptor shows as charged across the gap. Nor is one in which the host breaks down at an extreme charge, by joining its anions with more holes than the parts bring or by further atoms leaving their sites, though most that have a milder charge's shape do count, as do most pairs with v_O at +2. Such states weren't searched in full. A state's energy is its cell's less the perfect cell's, with its electrons exchanged at the valence band's top and no reservoir for its atoms. Its nearest atoms are in Å from its middle. An atom's moment is the spin in its share of the cell, which can be a neighbour's dangling bond's. A small v is a vacancy.", "notes_with_values_in_HSE06_unless_they_name_another_method": ["Some of these results are doubtful; see the notes after them."], "band_gap_eV": {"HSE06": 5.3, "r2SCAN": 4.36}, "binding_energies": {"at_fixed_charge": [{"reaction": "Ge_C(0) + H_i(+1) → Ge_C–H_i(+1)", "binding_eV": {"HSE06": 0.27, "r2SCAN": 0.31, "r2SCAN_in_the_large_cell": 0.33}}, {"reaction": "Ge_C(0) + H_i(0) → Ge_C–H_i(0)", "binding_eV": {"HSE06": -0.37, "r2SCAN": -0.36, "r2SCAN_in_the_large_cell": -0.34}}, {"reaction": "Ge_C(0) + H_i(-1) → Ge_C–H_i(-1)", "binding_eV": {"HSE06": -0.32, "r2SCAN": -0.33, "r2SCAN_in_the_large_cell": -0.32}}], "by_fermi_level_in_HSE06": [{"fermi_level": "the valence band's top", "reaction": "Ge_C(0) + H_i(+1) → Ge_C–H_i(+1)", "binding_eV": {"HSE06": 0.27}}, {"fermi_level": "mid-gap", "reaction": "Ge_C(0) + H_i(0) → Ge_C–H_i(0)", "binding_eV": {"HSE06": -0.37}}, {"fermi_level": "the conduction band's bottom", "reaction": "Ge_C(0) + H_i(-1) → Ge_C–H_i(-1)", "binding_eV": {"HSE06": -0.32}}], "between_neutral_defects_in_HSE06": {"binding_eV": {"HSE06": -0.37}, "with_their_carriers_in_the_crystal": []}}, "stable_charges_in_HSE06": [1, 0, -1], "charge_transition_levels": [{"transition": "(+1/0)", "above_valence_band_eV": {"HSE06": 2.18, "r2SCAN": 1.64, "r2SCAN_in_the_large_cell": 1.62}, "below_conduction_band_in_HSE06_eV": 3.13}, {"transition": "(0/-1)", "above_valence_band_eV": {"HSE06": 3.88, "r2SCAN": 3.33, "r2SCAN_in_the_large_cell": 3.32}, "below_conduction_band_in_HSE06_eV": 1.43}], "parts_alone": {"Ge_C": {"stable_charges_in_HSE06": [0], "charge_transition_levels": []}, "H_i": {"stable_charges_in_HSE06": [1, 0, -1], "charge_transition_levels": [{"transition": "(+1/0)", "above_valence_band_eV": {"HSE06": 1.54, "r2SCAN": 0.97, "r2SCAN_in_the_large_cell": 0.95}, "below_conduction_band_in_HSE06_eV": 3.77}, {"transition": "(0/-1)", "above_valence_band_eV": {"HSE06": 3.93, "r2SCAN": 3.36, "r2SCAN_in_the_large_cell": 3.34}, "below_conduction_band_in_HSE06_eV": 1.38}]}}, "states": [{"method": "HSE06, with r²SCAN's change to the finer mesh in its energy", "charge": 1, "stable_for_fermi_levels_eV": [0.0, 2.18], "net_spin_μB": 0, "structure": "One Ge lies on a 4-fold site of C, with 4 C at 1.77 to 1.79 Å. One H lies between the sites, with 2 C at 1.12 to 1.16 Å. Those two atoms are 2.36 Å apart. Of the host's other atoms, these have drawn apart: C–C from 1.54 to 2.10 Å.", "energy_eV": {"HSE06": -4050.855}, "of_which_Kumagai_Oba_correction_eV": 0.46, "nearest_atoms": ["Ge -0.33 -0.61 -0.95", "H 0.33 0.61 0.95", "C 0.71 0.13 1.89", "C -0.52 1.38 0.73", "C -1.36 -1.63 -1.97", "C 0.69 0.41 -1.97", "C 0.70 -1.64 0.09", "C 1.55 -0.69 0.90", "C -1.40 0.43 0.03", "C 0.54 2.12 -0.10", "C 1.48 1.16 2.65"], "next_state_found": {"method": "HSE06, with r²SCAN's change to the finer mesh in its energy", "higher_by_eV": {"HSE06": 0.1}, "net_spin_μB": 0, "structure": "One H lies between the sites, with 1 C at 1.07 Å. One Ge lies on a 4-fold site of C, with 4 C at 1.77 to 1.83 Å. Those two atoms are 2.90 Å apart."}}, {"method": "HSE06, with r²SCAN's change to the finer mesh in its energy", "charge": 0, "stable_for_fermi_levels_eV": [2.18, 3.88], "net_spin_μB": 1, "structure": "One H lies between the sites, with 2 C at 1.10 to 1.17 Å. One Ge lies on a 4-fold site of C, with 4 C at 1.75 to 1.77 Å and 1 H at 2.13 Å. Those two atoms are 2.13 Å apart. Of the host's other atoms, these have drawn apart: C–C from 1.54 to 2.26 Å. Its largest moments, in μB, are 0.40 on C, 0.27 on C and 0.12 on H.", "energy_eV": {"HSE06": -4048.678}, "of_which_Kumagai_Oba_correction_eV": 0, "nearest_atoms": ["H -0.72 0.30 -0.72", "Ge 0.72 -0.30 0.72", "C -0.12 0.99 -0.12", "C -1.29 -0.55 -1.29", "C -0.33 -1.33 1.71", "C 1.71 -1.33 -0.33", "C 1.75 0.72 1.75", "C -2.02 0.54 -2.02", "C 0.75 1.60 -1.09", "C -1.09 1.60 0.75", "C -0.21 -1.26 -2.02", "C -2.02 -1.26 -0.20"]}, {"method": "HSE06, with r²SCAN's change to the finer mesh in its energy", "charge": -1, "stable_for_fermi_levels_eV": [3.88, 5.3], "net_spin_μB": 0, "structure": "One H lies between the sites, with 2 C at 1.14 to 1.19 Å. One Ge lies on a 4-fold site of C, with 4 C at 1.73 to 1.78 Å and 1 H at 2.05 Å. Those two atoms are 2.05 Å apart. Of the host's other atoms, these have drawn apart: C–C from 1.54 to 2.33 Å.", "energy_eV": {"HSE06": -4044.802}, "of_which_Kumagai_Oba_correction_eV": 0.15, "nearest_atoms": ["H -0.70 0.27 -0.70", "Ge 0.70 -0.27 0.70", "C -0.10 1.03 -0.11", "C -1.30 -0.57 -1.30", "C -0.33 -1.31 1.71", "C 1.71 -1.31 -0.33", "C 1.75 0.72 1.75", "C -2.01 0.53 -2.01", "C -1.08 1.62 0.75", "C 0.75 1.62 -1.08", "C -0.22 -1.26 -2.02", "C -2.02 -1.26 -0.22"]}], "search": {"charges_tried": [-3, -2, -1, 0, 1, 2, 3], "r2SCAN_relaxations_in_the_small_cell": 313, "r2SCAN_relaxations_in_the_main_cell": 20, "HSE06_relaxations": 8}, "host_crystal": {"lattice": "relaxed in r²SCAN", "primitive_cell_Å": ["0.0000 1.7800 -1.7800", "-1.7800 -1.7800 0.0000", "0.0000 1.7800 1.7800"], "atoms_Å": ["C -1.3350 0.4450 -1.3350", "C -0.4450 1.3350 1.3350"], "static_permittivity_in_r2SCAN_xx_yy_zz": [5.8, 5.8, 5.8], "supercells": {"small": {"atoms": 96, "nearest_image_Å": 8.7}, "main": {"atoms": 216, "nearest_image_Å": 10.7, "matrix": [[-3, 0, 3], [-3, 0, -3], [-3, -6, -3]], "k_point": [0.23, -0.23, -0.25]}, "large": {"atoms": 512, "nearest_image_Å": 14.2}}}, "notes_on_the_results": {"notes_with_values_in_HSE06_unless_they_name_another_method": ["Ge_C–H_i(0) was, in r²SCAN, 0.74 eV lower with its parts further apart, which isn't counted.", "Ge_C–H_i(0) was, in HSE06, 0.76 eV lower with its parts further apart, which isn't counted."]}, "run_times": ["search of many r²SCAN relaxations, four at a time, in the small cell, 10 runs (96 to 97 atoms): 272 to 526 s each on 16 vCPUs (AMD EPYC).", "r²SCAN relaxation, in the main cell, 21 runs: 29 to 152 s each on 8 vCPUs (AMD EPYC).", "HSE06 band edges, in the primitive cell (2 atoms): 8 s on 32 vCPUs (AMD EPYC).", "r²SCAN band edges, in the primitive cell, 2 runs (2 atoms): 6 to 27 s each on 32 vCPUs (AMD EPYC).", "HSE06 relaxation, in the main cell, 9 runs: 4 to 10 s each on one H100.", "r²SCAN single point, in the main cell on 2×2×2 k-points, 11 runs: 36 to 62 s each on 16 vCPUs (AMD EPYC, Intel Xeon).", "r²SCAN single point, in the main cell, 5 runs: 20 to 47 s each on 8 vCPUs (AMD EPYC).", "r²SCAN relaxation, in the large cell: 44 s on 32 vCPUs (AMD EPYC).", "r²SCAN relaxation, in the large cell, 3 runs: 6 to 8 s each on one H100."]}